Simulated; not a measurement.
{"formula": "Na2Cu5Si4O14", "space_group": "P-1", "property": "infrared spectrum", "method": {"name": "PBEsol+U (U = 7 eV on Cu), from the harmonic vibrations at Γ and the Born charges", "program": "dft", "known_error": "In our tests of r²SCAN on 200 measured infrared and Raman lines of 41 crystals, half of the frequencies were within 1.6% and nine in ten within 7%, soft ones worst, but no intensity was compared with a measurement; none of those tests was in PBEsol+U."}, "notes": ["By symmetry, the optical modes are 36Ag, seen in Raman spectra alone; and 36Au, seen in infrared spectra alone.", "The lines are at their harmonic, transverse frequencies. Stability away from Γ wasn't calculated. Only some are described one by one, mostly the strongest. Intensities are areas, averaged over directions and for a mole of the formula as it's written. A relative one has the largest as 100, and is null where symmetry forbids the line. Only the main shares of the kinetic energy are given. A line with no motion named may still stretch bonds.", "The remaining notes are on the crystal's structure and ground state.", "r²SCAN can choose the wrong magnetic order, or give one to a crystal that really has none."], "caution": "Some of these results are doubtful; see the notes after them.", "structure": {"cell": {"a": 5.785, "b": 7.798, "c": 8.003, "alpha": 63.71, "beta": 87.16, "gamma": 69.03}, "sites": [["Na", "2i", 0.2712, 0.8661, 0.4414], ["Cu", "1a", 0, 0, 0], ["Cu", "2i", 0.0832, 0.6071, 0.8197], ["Cu", "2i", 0.3114, 0.5673, 0.2728], ["Si", "2i", 0.1911, 0.2119, 0.5903], ["Si", "2i", 0.485, 0.7596, 0.8627], ["O", "2i", 0.0122, 0.7969, 0.2567], ["O", "2i", 0.0762, 0.1938, 0.4218], ["O", "2i", 0.2207, 0.362, 0.0543], ["O", "2i", 0.3012, 0.3907, 0.5274], ["O", "2i", 0.3051, 0.7788, 0.0218], ["O", "2i", 0.4068, 0.6387, 0.7647], ["O", "2i", 0.437, 0.9942, 0.7038]], "relaxed_in": "r²SCAN", "starting_structure": "a calculated one from the Materials Project"}, "values": {"infrared_active_lines": 36, "strongest_line_cm-1": 869, "its_intensity_km_per_mol": 2327, "total_intensity_km_per_mol": 15409, "highest_polar_longitudinal_frequency_cm-1": 1048, "lines": [{"frequency_cm-1": 88, "symmetry": "Au", "relative_intensity": 0, "raman_active": false, "kinetic_energy": "Cu 68%, O 24%"}, {"frequency_cm-1": 535, "symmetry": "Au", "relative_intensity": 41, "raman_active": false, "kinetic_energy": "O 86%", "motion": "bends Si₂O₇ groups"}, {"frequency_cm-1": 564, "symmetry": "Au", "relative_intensity": 24, "raman_active": false, "kinetic_energy": "O 83%", "motion": "bends Si₂O₇ groups"}, {"frequency_cm-1": 829, "symmetry": "Au", "relative_intensity": 68, "raman_active": false, "kinetic_energy": "O 78%, Si 22%", "motion": "stretches Si–O"}, {"frequency_cm-1": 854, "symmetry": "Au", "relative_intensity": 40, "raman_active": false, "kinetic_energy": "O 70%, Si 29%", "motion": "stretches Si–O"}, {"frequency_cm-1": 869, "symmetry": "Au", "relative_intensity": 100, "raman_active": false, "kinetic_energy": "O 72%, Si 27%", "motion": "stretches Si–O"}, {"frequency_cm-1": 905, "symmetry": "Au", "relative_intensity": 92, "raman_active": false, "kinetic_energy": "O 63%, Si 37%", "motion": "stretches Si–O antisymmetrically"}, {"frequency_cm-1": 962, "symmetry": "Au", "relative_intensity": 55, "raman_active": false, "kinetic_energy": "O 59%, Si 41%", "motion": "stretches Si–O antisymmetrically"}, {"frequency_cm-1": 987, "symmetry": "Au", "relative_intensity": 70, "raman_active": false, "kinetic_energy": "O 83%, Si 17%", "motion": "stretches Si–O antisymmetrically"}, {"frequency_cm-1": 998, "symmetry": "Ag", "relative_intensity": null, "raman_active": true, "kinetic_energy": "O 76%, Si 24%", "motion": "stretches Si–O antisymmetrically"}], "all_absorbing_lines_cm-1": [88, 109, 116, 132, 140, 165, 175, 192, 209, 219, 228, 236, 250, 262, 296, 306, 314, 348, 368, 399, 442, 455, 480, 519, 523, 535, 564, 573, 658, 829, 854, 869, 905, 944, 962, 987], "their_relative_intensities": [0, 1, 0, 0, 1, 1, 1, 2, 1, 12, 4, 1, 4, 1, 10, 4, 6, 4, 11, 19, 7, 4, 17, 17, 1, 41, 24, 6, 18, 68, 40, 100, 92, 20, 55, 70]}, "ground_state": {"method": "r²SCAN", "program": "dft", "energy_above_hull_meV_per_atom": 29, "magnetic_order": "antiferromagnetic"}, "notes_on_the_results": {"notes": ["Perturbation theory here doesn't take r²SCAN with spin, so the crystal was relaxed again in PBEsol+U, with a U of 7 eV on Cu. These results are for that crystal, and the structure that is given is the one from which it began. The new cell is 1.0% larger, and its gap on the k-mesh is 1.98 eV.", "The second strongest line, at 905 cm⁻¹, is 92% as strong as the strongest, so a small error could make them change places.", "The Born charges, as means over directions and each element's atoms, are 1.10 for Na, 1.82 for Cu, 3.38 for Si and −1.77 for O.", "The remaining notes are on the crystal's structure and ground state.", "Without a U, the gap in r²SCAN of a compound with moments on an open d shell can be several times too narrow."]}, "run_times": {"this_property": ["PBEsol+U single point, 3 runs (50 atoms, spin-polarised): from 54 s (18 k-points) to 3.5 min (72 k-points) on 16 vCPUs (AMD EPYC), summing to 5.5 min.", "PBEsol+U search for the lowest filling of the orbitals (50 atoms, 6 k-points, spin-polarised, light settings): 93 s on 4 vCPUs (AMD EPYC).", "PBEsol+U relaxation (50 atoms, 18 k-points, spin-polarised, 8 steps): 6.9 min on 16 vCPUs (AMD EPYC).", "PBEsol+U single point with band energies, 3 runs (50 atoms, 72 k-points, spin-polarised): from 4.0 min (bands at 15 k-points) to 17 min (bands at 89 k-points) on 16 vCPUs, summing to 27 min.", "PBEsol+U DFPT Γ-point phonons, permittivity and Born charges with their ground state (50 atoms, 30 k-points, 48-point k-mesh for the field's response in a reduced basis, spin-polarised): 4.2 h on 32 vCPUs (AMD EPYC).", "Together these used 144 vCPU-hours."]}}